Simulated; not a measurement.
{"formula": "Mn2PdAu9", "space_group": "P4/mmm", "property": "altermagnetism and spin splitting", "method": {"name": "r²SCAN", "program": "dft", "known_error": "Its classing of a given order agreed with a second analysis for all 137 antiferromagnets in our tests, so it is as sure as the calculated order and structure."}, "notes": ["The values leave out spin–orbit coupling.", "The remaining notes are on the crystal's structure and ground state.", "r²SCAN can give a metal moments that are too large, or that the real one lacks, and can choose the wrong order."], "values": {"is_altermagnet": false, "largest_spin_moment_within_a_sphere_μB": 4.37}, "structure": {"cell": {"a": 4.101, "c": 12.126}, "sites": [["Mn", "2g", 0, 0, 0.329], ["Pd", "1a", 0, 0, 0], ["Au", "1c", 0.5, 0.5, 0], ["Au", "2e", 0, 0.5, 0.5], ["Au", "2h", 0.5, 0.5, 0.333], ["Au", "4i", 0, 0.5, 0.167]], "relaxed_in": "r²SCAN", "starting_structure": "a calculated one from the Alexandria database"}, "ground_state": {"method": "r²SCAN", "program": "dft", "energy_above_hull_meV_per_atom": 35, "magnetic_order": "antiferromagnetic"}, "notes_on_the_results": {"notes": ["In the calculated order, spins are parallel out to 4.10 Å, and opposed in all of the Mn–Mn pairs at 4.15 Å and in none at 5.80 Å. The real crystal's pattern can be another.", "It isn't an altermagnet, since a translation takes one spin's atoms to the other's, which makes the two spins' bands the same at every k-point. None of the orders that were searched is one."]}}